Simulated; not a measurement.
{"formula": "Ba11Sr3", "space_group": "Immm", "property": "orbital make-up of the electronic states", "method": {"name": "r²SCAN, with Löwdin's projections of the states", "program": "our DFT code", "known_error": "In our tests on 61 crystals, our DFT code and VASP agreed within 0.05 eV on a centre and 1 point on a share nine times in ten, but another choice of orbitals often changes a share by 10 to 60% of itself, and typically moves a centre by 0.1 eV, or by 0.3 for an early metal's d and 0.7 for a metal's p."}, "notes": ["Our DFT code projects the states on free atoms' orbitals, made orthogonal by Löwdin's method, and our own script averages over energy, so counts and shares are approximate.", "A shell's centre is the mean energy of the middle 80% of its filled states, over all its element's atoms, and its marks are the means around their 10% and 90% points. Its count includes its share of the bonds, so a formally empty shell has one too.", "Energies are from the Fermi level, and states are counted down to −17 eV. A shell may have gaps between its marks, so its centre is a mean and needn't be a level. Weight in a distant band can pull a mark far out, and the centre too.", "Densities of states are of both spins, and are converged to about 5%, except beside narrow peaks and in dips. Those at the Fermi level are averaged over about 0.1 eV, so beside a steep edge they take in its tail.", "The rest of the states lies in shells that aren't named, such as most elements' outer s, or in no orbital, as between the atoms. Most metals' empty p shells aren't projected on, so their neighbours' counts and shares take in part of that weight.", "The empty d shells of Ba and Sr are projected on for the shares, and not for the counts.", "The d shells of Ba and Sr are wide enough to take in part of the neighbours' states, so their weight at the Fermi level can be too high.", "These states are calculated without spin–orbit coupling, which would split Ba 5p."], "caution": "The crystal's structure or ground state is in some doubt; see the notes after the results.", "values": {"filled_shells": {"Ba 5p": {"electrons_per_atom": 6.0, "centre_eV": -14.74, "lower_mark_eV": -15.0, "upper_mark_eV": -14.5}}, "states_at_the_fermi_level_per_eV_per_atom": 0.81, "mean_states_per_eV_per_atom_in_ranges_from_the_fermi_level": {"−1.5 to 0 eV": 1.07, "−0.3 to 0 eV": 1.03, "0 to 0.3 eV": 0.96, "0 to 1.5 eV": 1.8}, "shares_at_the_fermi_level_percent": {"Ba 5d": 68, "Sr 4d": 13, "the rest": 18}, "states_at_the_fermi_level_per_eV_per_atom_of_its_element": {"Ba 5d": 0.7, "Sr 4d": 0.49}}, "structure": {"cell": {"a": 4.491, "b": 19.009, "c": 21.389}, "sites": [["Ba", "2a", 0, 0, 0], ["Ba", "4h", 0, 0.2606, 0.5], ["Ba", "8l", 0, 0.1066, 0.3537], ["Ba", "8l", 0, 0.1901, 0.1714], ["Sr", "2d", 0.5, 0, 0.5], ["Sr", "4j", 0.5, 0, 0.1976]], "relaxed_in": "r²SCAN", "starting_structure": "a calculated one from the Alexandria database"}, "ground_state": {"method": "r²SCAN", "program": "our DFT code", "energy_above_hull_meV_per_atom": 37, "magnetic_order": "ferromagnetic"}, "notes_on_the_results": {"notes": ["Within 1.5 eV of the Fermi level the density of states, per eV and atom and averaged over about 0.1 eV, is highest (2.52) at the upper end of that range. Within 1.5 eV of the Fermi level it is lowest (0.56) at the lower end of that range.", "The remaining notes are on the crystal's structure and ground state.", "DFT often gives a metal weak moments that the real one lacks, so this one's may not be real."]}, "run_times": {"this_property": ["Our DFT code, r²SCAN single point with density of states, with its SCF unconverged, 2 runs (14 atoms, 8×8×8 k-mesh, 15×15×15 k-mesh for the density of states, spin-polarised): 13 to 16 min each on 16 vCPUs (AMD EPYC).", "Our DFT code, r²SCAN single point with density of states, 2 runs (14 atoms, 8×8×8 k-mesh, 15×15×15 k-mesh for the density of states, spin-polarised): 26 to 30 min each on 32 vCPUs (Intel Xeon).", "Together these used 38 vCPU-hours.", "Of these, the runs added for the analysis of the shells (methods run: r²SCAN) used 18 vCPU-hours.", "Of these, the runs added for the analysis of the Fermi level (methods run: r²SCAN) used 20 vCPU-hours.", "A calculation may also rest on runs that weren't added for it."]}}